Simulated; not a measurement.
{"formula": "CoSeO3·H2O", "space_group": "P2_1/c", "property": "dielectric response", "method": {"name": "r²SCAN+U+rVV10 (U = 2.3 eV on Co) finite displacements for the vibrations and the Born charges, by forces and Berry phases, and HSE06 perturbation theory for the electronic permittivity, at 0 K, in its magnetic order", "program": "dft", "known_error": "In our tests of this method on magnetic insulators in which HSE06 gave a value, most of them with a U, the electronic permittivity was typically 5% from the measured one (12 crystals, whose mean errors reached 10%), and the static one typically 7% (15, many measured at room temperature, whose mean errors reached 21%), but no tested crystal was molecular or hydrogen-bonded or was made of layers or chains."}, "notes": ["Perturbation theory here doesn't take r²SCAN with spin, so the electronic permittivity is HSE06's, on the same structure.", "Harmonic stretches of bonds to H lie several per cent above the real ones.", "Any group that turns in the real crystal, and would add to the static permittivity, is held here in one orientation.", "The indices and the reflectance, at normal incidence, hold well below the gap and above the vibrations, and the polarisability is by Clausius and Mossotti's relation. A single permittivity is a mean over directions, and the single index and the reflectance follow from the mean electronic permittivity. The principal indices are listed lowest first, and the birefringence is their spread.", "Tensors have x along a and y in the plane of a and b, and a Born tensor is that of the atom at its site's listed position, with a row for each direction of the field. An element's sites are numbered in the structure's order.", "The listed frequencies are harmonic, at Γ and transverse, with each degenerate set given once. Stability away from Γ wasn't calculated.", "The remaining notes are on the crystal's structure and ground state.", "In our tests on oxides, the gap in r²SCAN with a U missed measured ones by 0.5 eV on average, and was about as often too wide as too narrow.", "r²SCAN+U+rVV10 can choose the wrong magnetic order, or give one to a crystal that really has none."], "structure": {"cell": {"a": 5.657, "b": 4.761, "c": 13.16, "beta": 103.16}, "sites": [["Co", "4e", 0.2383, 0.1829, 0.2315], ["H", "4e", 0.0255, 0.7093, 0.612], ["H", "4e", 0.3015, 0.7348, 0.1279], ["Se", "4e", 0.3317, 0.7316, 0.9016], ["O", "4e", 0.0676, 0.5859, 0.827], ["O", "4e", 0.1789, 0.6163, 0.6118], ["O", "4e", 0.309, 0.0708, 0.8696], ["O", "4e", 0.4836, 0.0865, 0.6747]], "relaxed_in": "r²SCAN+U+rVV10 (U = 2.3 eV on Co)", "starting_structure": "a calculated one from the Materials Project"}, "values": {"static_permittivity": 6.25, "electronic_permittivity": 3.13, "ionic_permittivity": 3.12, "refractive_index": 1.77, "principal_refractive_indices": [1.682, 1.794, 1.832], "birefringence": 0.151, "reflectance_below_the_gap": 0.077, "electronic_polarisability_Å3_per_formula_unit": 8.56, "static_permittivity_tensor": [[6.87, 0, 0.1], [0, 7.28, 0], [0.1, 0, 4.61]], "electronic_permittivity_tensor": [[3.22, 0, 0.02], [0, 3.36, 0], [0.02, 0, 2.83]], "born_charges_e": [{"site": "Co", "mean": 2.15, "tensor": [[2.26, -0.03, 0.01], [0.03, 2.26, 0.03], [0, -0.14, 1.92]]}, {"site": "H1", "mean": 0.59, "tensor": [[0.81, -0.1, -0.05], [0.04, 0.6, 0.1], [-0.07, 0.06, 0.37]]}, {"site": "H2", "mean": 0.65, "tensor": [[0.7, -0.34, 0.07], [-0.27, 0.8, -0.18], [0.05, -0.08, 0.44]]}, {"site": "Se", "mean": 2.61, "tensor": [[2.72, -0.03, 0.01], [-0.05, 3.11, 0.5], [0.01, 0.51, 2.0]]}, {"site": "O1", "mean": -1.63, "tensor": [[-2.15, -0.14, -0.85], [-0.21, -1.5, -0.5], [-0.32, -0.13, -1.24]]}, {"site": "O2", "mean": -1.14, "tensor": [[-1.19, -0.15, 0.08], [-0.17, -1.12, 0.13], [0.08, 0.22, -1.1]]}, {"site": "O3", "mean": -1.55, "tensor": [[-0.96, 0.06, -0.09], [0.07, -2.57, 0.84], [-0.03, -0.02, -1.13]]}, {"site": "O4", "mean": -1.67, "tensor": [[-2.17, -0.24, 0.82], [-0.32, -1.58, 0.48], [0.29, 0.07, -1.27]]}], "infrared_active_frequencies_cm-1": [97, 113, 134, 148, 150, 156, 161, 191, 192, 199, 205, 223, 228, 248, 252, 254, 264, 277, 290, 338, 346, 356, 368, 400, 421, 429, 437, 474, 491, 625, 640, 709, 721, 781, 799, 828, 841, 853, 871, 1588, 1589, 3451, 3451, 3591, 3592], "permittivity_that_each_adds": [0.01, 0.01, 0.17, 0.0, 0.0, 0.24, 0.11, 0.0, 0.01, 0.35, 0.21, 0.0, 0.04, 0.06, 0.0, 0.1, 0.04, 0.17, 0.05, 0.0, 0.07, 0.02, 0.06, 0.03, 0.21, 0.07, 0.03, 0.25, 0.01, 0.38, 0.0, 0.12, 0.04, 0.06, 0.03, 0.04, 0.05, 0.02, 0.0, 0.03, 0.0, 0.01, 0.01, 0.0, 0.01], "other_optical_frequencies_cm-1": [36, 36, 50, 102, 123, 134, 147, 149, 152, 162, 180, 195, 198, 207, 229, 235, 237, 247, 258, 269, 281, 294, 343, 351, 356, 375, 410, 433, 434, 460, 474, 494, 624, 638, 709, 729, 797, 801, 832, 833, 865, 876, 1589, 1591, 3451, 3452, 3591, 3591], "highest_polar_longitudinal_frequency_cm-1": 3612}, "ground_state": {"method": "r²SCAN+U+rVV10", "program": "dft", "energy_above_hull_meV_per_atom": 8, "magnetic_order": "antiferromagnetic"}, "notes_on_the_results": {"notes": ["Light that passes straight through the layers has indices of 1.793 and 1.832, which differ by 0.039.", "For a field straight across the layers the static permittivity is 4.61. Of the 3.12 that the ions add to the mean permittivity, 0.38 comes from the vibration at 625 cm⁻¹ (kinetic energy 83% O and 16% Se) and 0.35 from that at 199 cm⁻¹ (70% O and 25% Co). The lowest vibration that adds 0.1 or more is at 134 cm⁻¹ (51% Co and 36% O), and adds 0.17. The polar vibrations' mean frequency, weighted by what each adds and taken over inverse squares, is 249 cm⁻¹.", "The lowest optical vibration's kinetic energy is 37% Se, 31% Co and 31% O, and the highest one's 94% H.", "The structure's symmetry forbids piezoelectricity.", "For comparison, the crystal was relaxed again and calculated wholly in PBEsol, with a U of 3.32 eV on Co, without dispersion forces. Its volume there is 3.6% larger. Its gap on the k-mesh is then 2.85 eV. That gives a mean electronic permittivity of 3.48 and a static one of 6.39, with the lowest vibration at 21 cm⁻¹. That relaxation, and any run in PBEsol with phonons or Berry phases, count in this record's times, but not in its values."]}, "run_times": {"this_property": ["r²SCAN+U+rVV10 finite-difference Γ-point phonons with their ground state (32 atoms, 32 k-points, spin-polarised): 68 min on 16 vCPUs (Intel Xeon).", "r²SCAN+U+rVV10 single point with Berry-phase polarisation, 49 runs (32 atoms, 40 k-points, spin-polarised): 18 to 72 s each on 16 vCPUs, summing to 36 min.", "HSE06 single point (32 atoms, 9 k-points, spin-polarised): 98 s on 16 vCPUs (Intel Xeon).", "HSE06 DFPT permittivity and Born charges with their ground state (32 atoms, 9 k-points, further k-points of its own for the field's response, spin-polarised): 6.9 min on 32 vCPUs (Intel Xeon).", "PBEsol+U single point, 2 runs (32 atoms, 32 k-points, spin-polarised): 51 to 80 s each on 4 vCPUs (Intel Xeon).", "PBEsol+U search for the lowest filling of the orbitals (32 atoms, 9 k-points, spin-polarised, light settings): 1.9 min on 4 vCPUs (Intel Xeon).", "PBEsol+U relaxation, 2 runs (32 atoms, spin-polarised): 41 s (32 k-points, 12 steps) and 91 s (112 k-points, 2 steps) on 16 vCPUs (Intel Xeon).", "PBEsol+U single point with band energies, 3 runs (32 atoms, 112 k-points, spin-polarised): from 43 s (bands at 20 k-points) to 72 s (bands at 71 k-points) on 16 vCPUs (Intel Xeon), summing to 2.7 min.", "PBEsol+U DFPT Γ-point phonons, permittivity and Born charges with their ground state (32 atoms, 50 k-points, spin-polarised): 3.5 h on 16 vCPUs (Intel Xeon).", "Together these used 90 vCPU-hours."]}}